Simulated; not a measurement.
{"formula": "Ag6Au", "space_group": "R-3m", "property": "optical response and colour of a metal", "method": {"name": "r²SCAN", "program": "dft", "known_error": "In our tests on 21 metals, its reflectance near 633 nm missed the measured one by 4 percentage points in the median, but by 19 to 28 in copper, TiN and AuAl₂, and in an earlier test by 38 in VN."}, "notes": ["The spectrum is that of independent particles, without local fields or spin–orbit coupling. The free electrons' damping isn't calculated, but taken as 0.1 eV. The transitions between bands are smeared by 0.1 eV, and their lifetimes, which would smooth peaks and dips, are left out.", "A reflectance is a flat surface's at normal incidence, and the colour is that of its mirror reflection in daylight. They and ε are means over polarisations. The film is free-standing and has that mean ε, and the sunlight is AM1.5G. The sphere is far smaller than the wavelength, and a value for a range is a mean over photon energy.", "r²SCAN puts the filled d bands of Ag too high, so any transitions from them begin too low, in a true metal by some tenths of an eV.", "The lowest plasmon is taken as the first energy at which ε₁ rises through zero with an ε₂ under 2, or under 5 if that zero is sharp."], "structure": {"cell": {"a": 4.615, "c": 19.851}, "sites": [["Ag", "6c", 0, 0, 0.1426], ["Ag", "6c", 0, 0, 0.2854], ["Ag", "6c", 0, 0, 0.4289], ["Au", "3a", 0, 0, 0]], "relaxed_in": "r²SCAN", "starting_structure": "a calculated one from the Alexandria database"}, "values": {"unscreened_plasma_energy_of_free_electrons_eV": 8.33, "least_unscreened_plasma_energy_over_polarisations_eV": 8.25, "polarisation_of_plasmon_and_onset": "none, as they are those of the mean ε", "lowest_plasmon_eV": null, "interband_onset_eV": null, "reflectance_percent": {"450 nm": 78, "550 nm": 95, "633 nm": 96, "650 nm": 96}, "permittivity_at_633_nm": {"ε1": -18, "ε2": 1.7}, "interband_ε2": {"0.5 eV": 57, "0.75 eV": 14, "1 eV": 5.5, "1.25 eV": 2.8, "1.5 eV": 1.6, "2 eV": 0.7, "3 eV": 2.2, "5 eV": 3.7}, "plasmonic_quality_−ε1/ε2_at_633_nm": 11, "colour_CIELAB": {"L*": 98, "a*": -5, "b*": 11, "C*": 12}, "sunlight_absorbed_by_an_opaque_piece_percent": 9, "daylight_through_a_10_nm_film_percent": 59, "width_of_hyperbolic_range_eV": 0.0, "absorption_of_a_small_sphere_in_water_um2_per_um3": {"400 to 700 nm": 47, "700 to 1350 nm": 0.51}, "mean_interband_ε2_from_800_to_2500_nm": 11}, "ground_state": {"method": "r²SCAN", "program": "dft", "energy_above_hull_meV_per_atom": 34, "magnetic_order": "none"}, "notes_on_the_results": {"notes": ["The free electrons' plasma energy is 8.33 eV (8.4 across c and 8.3 along c). The mean ε₁ first rises through zero at 6.28 eV, but with an ε₂ of 2.5 that is too damped to count as a plasmon. With such a loss a zero counts only if its width is under a fifth of its energy, and this one's width is more than that energy. The mean ε has no plasmon up to 22 eV.", "Up to 8 eV, the mean ε₂ of the transitions between bands has a local peak of 4.2 at 4.0 eV. It is already over 1 at 0.3 eV, the lowest energy that is looked at, so no onset is given. But it falls under 1 higher up. Counting only energies below 5 eV, it stays there longest from 1.78 eV, and that stretch ends at 2.72 eV.", "Between 0.5 and 5 eV, a small sphere of it in water absorbs with its most prominent peak at 2.82 eV, where its cross-section for each volume is 161 μm² per μm³ and ε is −3.9 + 1.7i. The sphere's plasmon needs ε₁ near −3.5 and a small ε₂."]}, "run_times": {"this_property": ["r²SCAN single point with independent-particle optics (7 atoms, 500 k-points, 105 bands, k·p interpolation between the k-points): 65 s on 4 vCPUs (AMD EPYC)."]}}